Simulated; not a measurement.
{"formula": "NaGaO2", "space_group": "Pna2_1", "property": "point defect", "of": {"defect": "interstitial Na"}, "method": {"name": "HSE06 supercell at one k-point, with the atoms held where r²SCAN left them after a search in PBEsol, and corrected for its size", "program": "VASP 6.6.1, with our DFT code for the band gap and the permittivities, and pydefect 0.10.1 for the correction"}, "notes": ["Charges from +1 to −1 were calculated, in a supercell of 64 atoms whose images lie 10.5 Å apart. There, at one mean-value k-point, away from Γ, VASP relaxed six defect structures with PBEsol, and then, with r²SCAN, the best at each charge that the defect held. A relaxation stops, often at its first step in the second functional, once it is predicted to gain under 4 meV more in the first or 8 meV in the second, and that gain is counted. One that runs out of steps may have up to 50 meV left. The size correction (after Kumagai and Oba) uses a static permittivity of 5.3 to 6.8 by axis.", "Only its likeliest places were calculated, so a lower one may have been missed. Only the nearest neighbours are listed, so longer bonds may be left out.", "The remaining notes are on the crystal's structure and ground state.", "The gap in r²SCAN is typically 20 to 30% too narrow, by our tests."], "caution": "Some of these results are doubtful; see the notes after them.", "structure": {"cell": {"a": 5.516, "b": 7.189, "c": 5.284}, "sites": [["Na", "4a", 0.0673, 0.1225, 0], ["Ga", "4a", 0.0639, 0.6262, 0.0159], ["O", "4a", 0.0398, 0.5888, 0.3617], ["O", "4a", 0.1124, 0.1632, 0.4353]], "relaxed_in": "r²SCAN", "starting_structure": "a measured one from the Crystallography Open Database"}, "values": {"host_band_gap_eV": 4.66, "stable_charges": [1, 0], "transition_levels": [{"charges": "+1/0", "above_valence_band_eV": 4.53, "below_conduction_band_eV": 0.13, "kind": "shallow donor"}]}, "ground_state": {"method": "r²SCAN", "program": "our DFT code", "energy_above_hull_meV_per_atom": 0, "magnetic_order": "none"}, "notes_on_the_results": {"notes": ["VASP then ran HSE06 on two of the defect's structures and on the perfect cell, with the atoms held. Those are the states that were stable in r²SCAN or might become so, and the hybrid hasn't tested any other charge. The valence-band top is the perfect cell's highest level, moved by r²SCAN's step from its k-point to the true top, and the gap of 4.7 eV is HSE06's by our DFT code.", "As the Fermi level rises through the gap, the defect's charge goes from +1 to 0. (+1/0) is shallow: no deeper state of its electron was found, and a hydrogen-like model with a calculated band mass of 0.37 free-electron masses binds it by roughly 0.13 eV. No negative state was found to be stable in the gap.", "Counting from the valence-band top, the study from r²SCAN's energies, in the same gap, has (+1/0) shallow, about 0.13 eV from the conduction-band bottom by a hydrogen-like model.", "At a charge of +1, it has 6 O at 2.22 to 2.46 Å, 2 Na at 2.28 to 2.49 Å and 1 Ga at 2.56 Å.", "In HSE06 some of the charge is in a band at a charge of 0, so that state is left out.", "These further numbers aren't settled. A state at a charge of 0 isn't counted, since some of the charge is in a band. If it is counted, then by HSE06's own states, at +1 and 0, (+1/0) lies 0.15 eV inside the conduction band. The energy of so spread an electron depends on the cell. At its one k-point, the perfect crystal's lowest empty level lies 0.65 eV above the conduction-band bottom, and the electron gains up to 0.16 eV by exchange with itself.", "A shallow level's depth isn't the hybrid's own, since the model takes its mass and permittivity from the study in r²SCAN. HSE06 often makes so wide a gap too narrow, by a few tenths of an eV or, in the widest, by over 2 eV, so levels may lie further from one edge or both than is given, and one just inside the true gap may be missed."], "on_the_method": {"known_error": "This sort of defect wasn't checked systematically, but donors' levels deeper than 0.1 eV were 0.3 eV from measured ones on average, and anion vacancies' 0.5 eV."}}, "run_times": {"this_property": ["Our DFT code, r²SCAN single point (16 atoms, 48 k-points): 7 s on 4 vCPUs (AMD EPYC).", "Our DFT code, HSE06 single point with band energies (16 atoms, 36 k-points, bands at 1 k-point): 28 s on 16 vCPUs (Intel Xeon).", "Our DFT code, r²SCAN single point with band energies (16 atoms, 96 k-points, bands at 4 k-points): 17 s on 4 vCPUs (Intel Xeon 6975P-C).", "Our DFT code, r²SCAN DFPT Γ-point phonons, permittivity and Born charges with their ground state (16 atoms, 48 k-points, further k-points of its own for the field's response): 1.7 min on 4 vCPUs (Intel Xeon 6975P-C).", "pydefect, finite-size charge corrections, 7 runs: 2 s each on 4 vCPUs, summing to 14 s.", "Its runs, timed or not, include those on the perfect crystal, and the semilocal search for the defect's structures."]}}